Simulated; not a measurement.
{"formula": "AgAu7Ga3", "space_group": "C2/m", "property": "relaxed structure and formation energy", "method": {"name": "r²SCAN", "program": "dft", "known_error": "On alloys and other crystals with few anions or none in our tests, it missed measured formation enthalpies by 0.05 eV per atom and volumes by 1.5% on average. Its competing phases and elements may have used any of our builds. Put on one zero, their energies agreed within 0.13 meV per atom in nine of ten, but about one magnetic run in fifty ended in another state."}, "notes": ["A learned potential took the relaxation's first steps, and DFT finished it. No distortion of lower symmetry was looked for, except any that an order of spins or orbitals brings, so the crystal may be unstable against one.", "The values with spin–orbit coupling rest on a further run, with no atom moved. All the others leave it out.", "The hull is built from a list of measured and predicted phases of these elements, in the same method. Most of those were relaxed by a learned potential and then loosely by DFT, which in a few left the potential's cell as it was.", "In our tests the cohesive energies of 22 transition metals missed by 0.4 eV per atom on average, and a compound carries its elements' errors in proportion.", "The states at the Fermi level are averaged over about 0.1 eV.", "A label such as Au1 counts that element's sites, in the structure's order.", "The formation energy is relative to fcc Ag, fcc Au and α-Ga.", "Our list of phases has no other structure of this formula, so none was compared."], "structure": {"cell": {"a": 8.366, "b": 9.412, "c": 5.692, "beta": 114.25}, "sites": [["Ag", "2a", 0, 0, 0], ["Au", "2c", 0, 0, 0.5], ["Au", "4i", 0.3173, 0, 0.4549], ["Au", "8j", 0.1773, 0.2694, 0.1791], ["Ga", "2b", 0, 0.5, 0], ["Ga", "4h", 0, 0.2694, 0.5]], "relaxed_in": "r²SCAN", "before_relaxation": {"source": "a calculated one from the Alexandria database", "space_group": "C2/m", "cell": {"a": 8.522, "b": 9.613, "c": 5.656, "beta": 114.2}, "sites": [["Ag", "2a", 0, 0, 0], ["Au", "2c", 0, 0, 0.5], ["Au", "4i", 0.3186, 0, 0.4537], ["Au", "8j", 0.1761, 0.267, 0.1804], ["Ga", "2b", 0, 0.5, 0], ["Ga", "4h", 0, 0.2682, 0.5]]}}, "values": {"formation_energy_eV_per_atom": -0.057, "energy_above_hull_meV_per_atom": 90, "cohesive_energy_eV_per_atom": 3.27, "band_gap_eV": 0.0, "states_at_fermi_level_per_eV_per_atom": 0.3, "unenhanced_sommerfeld_coefficient_mJ_per_K2_per_mol_of_atoms": 0.71, "density_g_per_cm3": 13.78, "volume_Å3_per_atom": 18.58, "magnetic_order": "none", "formation_energy_with_spin_orbit_eV_per_atom": -0.06, "band_gap_with_spin_orbit_eV": 0.0, "states_at_fermi_level_with_spin_orbit_per_eV_per_atom": 0.31, "dimensions_of_bonding": 3, "is_polar": false, "nearest_neighbours_Å": {"Au–Ga": 2.54, "Ag–Au": 2.85}, "neighbours": {"Ag": "8 Au (4 at 2.85 and 4 at 2.90 Å)", "Au1": "2 Ga at 2.54 Å, 2 Au at 2.77 Å and 2 Ag at 2.85 Å", "Au2": "3 Ga (2 at 2.61 and 1 at 2.84 Å), 6 Au at 2.77 to 3.00 Å and 1 Ag at 2.85 Å", "Au3": "3 Ga (2 at 2.59 and 1 at 2.79 Å), 4 Au at 2.79 to 3.00 Å and 1 Ag at 2.90 Å", "Ga1": "6 Au (4 at 2.59 and 2 at 2.84 Å)", "Ga2": "7 Au at 2.54 to 2.79 Å"}, "shortest_distances_of_other_pairs_Å": {"Ga–Ga": 3.58, "Ag–Ga": 3.81}, "lowest_mixture_of_other_formulas": [{"formula": "Au3Ga2", "space_group": "Pnma", "share_of_atoms": 0.682, "formation_energy_eV_per_atom": -0.187, "structure_is_from": "Alexandria"}, {"formula": "AgAu3", "space_group": "Pm-3m", "share_of_atoms": 0.242, "formation_energy_eV_per_atom": -0.06, "structure_is_from": "the Materials Project"}, {"formula": "Ag2Au3", "space_group": "P4/m", "share_of_atoms": 0.076, "formation_energy_eV_per_atom": -0.071, "structure_is_from": "OQMD"}], "energy_above_that_mixture_meV_per_atom": 90}, "notes_on_the_results": {"notes": ["No lower state came from starting with parallel spins."]}, "run_times": {"relaxation_and_ground_state": ["The learned potential PET-MAD, first guess at the structure, which DFT may not use (11 atoms): 11 s on 4 vCPUs (AMD EPYC).", "r²SCAN single point, 2 runs (11 atoms): 23 s (48 k-points, spin-polarised) and 29 s (175 k-points, light settings) on 4 vCPUs (Intel Xeon).", "r²SCAN single point, 3 runs (11 atoms): from 10 s (175 k-points, spin-polarised, light settings) to 21 s (441 k-points) on 16 vCPUs (Intel Xeon), summing to 45 s.", "r²SCAN relaxation, 2 runs (11 atoms): 27 s (175 k-points, 6 steps) and 39 s (441 k-points, 5 steps) on 16 vCPUs (Intel Xeon).", "r²SCAN single point with band energies (11 atoms, 245 k-points, bands at 329 k-points): 61 s on 16 vCPUs (Intel Xeon).", "r²SCAN single point with density of states (11 atoms, 100 k-points, 800-point k-mesh for the density of states): 22 s on 16 vCPUs (Intel Xeon).", "r²SCAN+SOC single point with density of states (11 atoms, 100 k-points, 800-point k-mesh for the density of states): 84 s on 16 vCPUs (Intel Xeon).", "Together these used 78 vCPU-minutes."]}}